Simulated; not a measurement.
{"formula": "ZrNi4Pd", "space_group": "F-43m", "property": "relaxed structure and formation energy", "method": {"name": "r²SCAN", "program": "dft", "known_error": "On magnetic metals in our tests, it missed measured formation enthalpies by 0.08 eV per atom and volumes by 2% on average. Its competing phases and elements may have used any of our builds. Put on one zero, their energies agreed within 0.13 meV per atom in nine of ten, but about one magnetic run in fifty ended in another state."}, "notes": ["A learned potential took the relaxation's first steps, and DFT finished it. No distortion of lower symmetry was looked for, except any that an order of spins or orbitals brings, so the crystal may be unstable against one.", "The hull is built from a list of measured and predicted phases of these elements, in the same method. Most of those were relaxed by a learned potential and then loosely by DFT, which in a few left the potential's cell as it was.", "In our tests the cohesive energies of 22 transition metals missed by 0.4 eV per atom on average, and a compound carries its elements' errors in proportion.", "The states at the Fermi level are averaged over about 0.1 eV.", "The formation energy is relative to ω-Zr (lower in r²SCAN than its usual form), ferromagnetic fcc Ni and fcc Pd (ferromagnetic in r²SCAN, unlike the real metal; the moments lower that metal by about 10 meV per Pd atom).", "Our list of phases has no other structure of this formula, so none was compared."], "caution": "Some of these results are doubtful; see the notes after them.", "values": {"formation_energy_eV_per_atom": -0.423, "energy_above_hull_meV_per_atom": 0, "cohesive_energy_eV_per_atom": 5.16, "band_gap_eV": 0.0, "states_at_fermi_level_per_eV_per_atom": 0.79, "unenhanced_sommerfeld_coefficient_mJ_per_K2_per_mol_of_atoms": 1.85, "density_g_per_cm3": 9.4, "volume_Å3_per_atom": 12.73, "magnetic_order": "ferromagnetic", "kind_of_order_is_decided_in_this_method": true, "net_moment_μB_per_formula_unit": 1.24, "dimensions_of_bonding": 3, "is_polar": false, "nearest_neighbours_Å": {"Ni–Ni": 2.37, "Ni–Pd": 2.79, "Zr–Ni": 2.79}, "neighbours": {"Zr": "12 Ni at 2.79 Å and 4 Pd at 2.92 Å", "Ni": "6 Ni (3 at 2.37 and 3 at 2.40 Å), 3 Pd at 2.79 Å and 3 Zr at 2.79 Å [icosahedron]", "Pd": "12 Ni at 2.79 Å and 4 Zr at 2.92 Å"}, "lowest_mixture_of_other_formulas": [{"formula": "ZrNi5", "space_group": "F-43m", "share_of_atoms": 0.667, "formation_energy_eV_per_atom": -0.302, "structure_is_from": "the Materials Project"}, {"formula": "ZrPd3", "space_group": "P6_3/mmc", "share_of_atoms": 0.222, "formation_energy_eV_per_atom": -0.847, "structure_is_from": "the Materials Project"}, {"formula": "Ni", "share_of_atoms": 0.111}], "energy_above_that_mixture_meV_per_atom": -33}, "structure": {"cell": {"a": 6.736}, "sites": [["Zr", "4a", 0, 0, 0], ["Ni", "16e", 0.6242, 0.6242, 0.6242], ["Pd", "4c", 0.25, 0.25, 0.25]], "relaxed_in": "r²SCAN", "before_relaxation": {"source": "a calculated one from the Open Quantum Materials Database", "space_group": "F-43m", "cell": {"a": 6.782}, "sites": [["Zr", "4a", 0, 0, 0], ["Ni", "16e", 0.6245, 0.6245, 0.6245], ["Pd", "4c", 0.25, 0.25, 0.25]]}}, "notes_on_the_results": {"notes": ["The relaxed crystal is itself among the listed phases, one from OQMD.", "DFT often gives a metal weak moments that the real one lacks, so this one's may not be real."]}, "run_times": {"relaxation_and_ground_state": ["The learned potential PET-OMat, first guess at the structure, which DFT may not use (6 atoms): 7 s on 4 vCPUs (Intel Xeon).", "r²SCAN single point, 10 runs: from 4 s (6 atoms, 432 k-points, light settings) to 66 s (12 atoms, 216 k-points, spin-polarised, light settings) on 4 vCPUs, summing to 3.9 min.", "r²SCAN relaxation, 2 runs (6 atoms, 4 steps): 15 s (11×11×11 k-mesh) and 21 s (8×8×8 k-mesh, spin-polarised) on 4 vCPUs (Intel Xeon).", "r²SCAN single point, 2 runs (spin-polarised, light settings): 35 s (6 atoms, 432 k-points) and 1.7 min (12 atoms, 216 k-points) on 4 vCPUs (Intel Xeon).", "r²SCAN single point with band energies (6 atoms, 11×11×11 k-mesh, bands at 108 k-points, spin-polarised): 51 s on 4 vCPUs (AMD EPYC 7R43).", "Together these used 31 vCPU-minutes."]}}